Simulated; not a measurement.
{"formula": "ScZrZnAl", "space_group": "P4mm", "property": "magnetic ground state among collinear orders", "method": {"name": "r²SCAN", "program": "dft", "known_error": "On metals with no moment on V to Ni or in an f shell in our tests, it told rightly whether a magnet has a net moment or is an antiferromagnet in 4 of 7, gave moments to 7 of 18 that have no magnetic order, and made weak magnets' moments several times too large. Its competing phases and elements may have used any of our builds. Put on one zero, their energies agreed within 0.13 meV per atom in nine of ten, but about one magnetic run in fifty ended in another state."}, "notes": ["The moments are spins alone, and a site's is that within a sphere whose radius is about 0.4 of its atom's shortest bond.", "The polarisation is averaged over about 0.1 eV."], "caution": "Some of these results are doubtful; see the notes after them.", "values": {"magnetic_order": "ferromagnetic", "kind_of_order_is_decided_in_this_method": false, "net_moment_μB_per_formula_unit": 0.08, "magnetisation_T": 0.012, "site_moments_μB": {"Sc": 0.07}, "spin_polarisation_at_fermi_level_percent": 7, "list_of_orders": [{"order": "parallel spins", "energy_meV_per_magnetic_atom": 0}, {"order": "no moments", "energy_meV_per_magnetic_atom": 1.1}]}, "structure": {"cell": {"a": 3.3, "c": 6.882}, "sites": [["Sc", "1a", 0, 0, 0], ["Zr", "1a", 0, 0, 0.4831], ["Zn", "1b", 0.5, 0.5, 0.233], ["Al", "1b", 0.5, 0.5, 0.7428]], "relaxed_in": "r²SCAN", "starting_structure": "a calculated one from the Alexandria database"}, "ground_state": {"method": "r²SCAN", "program": "dft", "energy_above_hull_meV_per_atom": 52}, "notes_on_the_results": {"notes": ["By their coarse meshes of k-points, the list's energies can be several meV off.", "The magnetic order is undecided, since the lowest states are too close to rank with confidence. The values are for one of them. DFT often gives a metal weak moments that the real one lacks, so this one's may not be real.", "No state is clearly lower than this one, of those found from six collinear starts. The list's distances and energies, per Sc, are from rougher runs with fewer k-points, on the structure relaxed from parallel spins. With the two compared states relaxed and with the full k-points, the best other state lies 1.0 meV per Sc higher. One rougher run, whose opposed spins are slight within the atomic spheres, ended 0.8 meV per Sc below parallel spins, and isn't counted among the other states."]}}